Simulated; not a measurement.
{"material": "In₀.₂₅Ga₀.₇₅As₀.₇₅Sb₀.₂₅/Zn₀.₅Mg₀.₅Se on InP(110)", "family": "junctions between semiconductors of different families", "design": {"substrate": "InP", "face": "110", "first": "In0.25Ga0.75As0.75Sb0.25", "second": "Zn0.5Mg0.5Se"}, "junction": "In₀.₂₅Ga₀.₇₅As₀.₇₅Sb₀.₂₅/Zn₀.₅Mg₀.₅Se on InP(110)", "substrate": "InP", "face": "110", "method": "VASP. Each layer is strained to the substrate's lattice and relaxed in r²SCAN+rVV10. Its band edges are HSE06's, plus the shift that spin–orbit coupling gives the valence edge in r²SCAN. A superlattice of the two, relaxed in r²SCAN, lines them up. An alloy's conduction edge is the centre of its lowest unfolded valley. Its valence edge comes from the centre of its cell's three top levels, split again by the standard three-band formula, with its parents' calculated splitting under this strain and the cell's own strength of spin–orbit coupling.", "check_against_measurements": {"summary": "Against 14 measured junctions between families, the barrier for holes missed by 0.38 eV on average and by up to 0.75. Ten have germanium or its tin alloy as one side, six of them from one laboratory, and all ten steps came out too large in size. Only two join a III–V to a II–VI, and both came out about 0.2 eV too small. The other two, with silicon and copper chloride, came out 0.6 eV too small, and silicon-rich layers were left out of these rules after that was seen. Ten were measured on (001), where the offset depends on the interface's make-up, and all were calculated on (110). Barriers for electrons missed by 0.34 on average, their changes were no better than predicting none, and the gaps weren't scored.", "properties": {"barrier for holes": {"bar": "missed, with values 0.38 eV off on average against a bar of 0.34, though its error in a change is 0.17 where predicting no change has 0.49", "least_change_taken_as_resolved": "0.65 eV"}}, "failed": {"barrier for electrons": "an error in a change of 0.34 eV, against a bar of 0.17 and 0.33 for predicting no change"}}, "limits": "The atoms are at rest and the interfaces abrupt. Each layer is taken as coherent and uniform, whether or not it could be grown so. This method's gaps are mostly too small, by up to about 0.3 eV in cubic III–V compounds, 0.5 in cubic II–VI ones and 0.9 in ZnO, so it can close a narrow gap that is really open. Real interfaces between families mix and dope each other, which is left out. Against the centre of the top levels in cells of 256 atoms, in r²SCAN without spin–orbit coupling, an alloy's valence edge was mostly within 0.04 eV, but up to 0.12 too low in alloys of very unlike anions, whose highest, partly localised level lay up to 0.18 above it. The small cell also mixes the valleys, so the conduction edge can lie 0.3 eV above the cell's lowest level, and is then uncertain by about 0.1.", "definition": "A barrier is the step in energy that a carrier meets in passing from the first layer into the second, as the mean of the superlattice's two interfaces. For electrons it is the second layer's conduction edge less the first's, and for holes the first layer's valence edge less the second's.", "barriers_eV": {"HSE06": {"electrons": 0.542, "holes": 1.57}, "HSE06 with spin–orbit coupling": {"electrons": 0.542, "holes": 1.625}}, "alignment_as_calculated": "of type I, with both carriers in the first layer, though its smaller barrier is near enough to zero for the method's error to change the type", "first_layer": {"material": "In0.25Ga0.75As0.75Sb0.25", "cell": "one special quasirandom structure of 32 atoms", "unstrained_a_by_Vegards_law_A": 5.873, "mean_strain_in_plane_percent": 0.2, "strain_along_growth_axis_percent": -0.01, "mean_tensile_stress_in_plane_GPa": 0.2, "mean_bond_lengths_A": {"Ga–As": 2.484, "Ga–Sb": 2.614, "In–As": 2.615, "In–Sb": 2.749}, "band_gap_eV": {"HSE06": 0.661, "HSE06 with spin–orbit coupling": 0.526}, "HSE06_valleys_above_conduction_edge_eV": {"Γ": [0.0], "L": [0.61, 0.62, 0.64, 0.68], "Δ": [1.15, 1.13, 1.06], "X": [1.19, 1.19, 1.1]}, "splitting_of_top_two_valence_bands_from_its_parents_under_this_strain_eV": 0.015, "small_cells_own_highest_level_above_the_valence_edge_eV": 0.069, "structure_before_relaxing": {"cell_A": [[8.323, 0.0, 0.0], [0.0, 11.77, 0.0], [0.0, 0.0, 8.296]], "symbols": ["Ga", "Sb", "Ga", "Sb", "Ga", "As", "Ga", "As", "Ga", "Sb", "Ga", "As", "In", "As", "Ga", "As", "Ga", "As", "Ga", "Sb", "Ga", "As", "Ga", "As", "In", "As", "In", "As", "Ga", "As", "In", "As"], "positions_A": [[0.0, 0.0, 1.037], [0.0, 1.471, 3.111], [2.081, 2.942, 3.111], [2.081, 4.414, 1.037], [0.0, 0.0, 5.185], [0.0, 1.471, 7.259], [2.081, 2.942, 7.259], [2.081, 4.414, 5.185], [0.0, 5.885, 1.037], [0.0, 7.356, 3.111], [2.081, 8.828, 3.111], [2.081, 10.299, 1.037], [0.0, 5.885, 5.185], [0.0, 7.356, 7.259], [2.081, 8.828, 7.259], [2.081, 10.299, 5.185], [4.161, 0.0, 1.037], [4.161, 1.471, 3.111], [6.242, 2.942, 3.111], [6.242, 4.414, 1.037], [4.161, 0.0, 5.185], [4.161, 1.471, 7.259], [6.242, 2.942, 7.259], [6.242, 4.414, 5.185], [4.161, 5.885, 1.037], [4.161, 7.356, 3.111], [6.242, 8.828, 3.111], [6.242, 10.299, 1.037], [4.161, 5.885, 5.185], [4.161, 7.356, 7.259], [6.242, 8.828, 7.259], [6.242, 10.299, 5.185]]}, "structure_after_relaxing": {"cell_A": [[8.323, 0.0, 0.0], [0.0, 11.77, 0.0], [0.0, 0.0, 8.305]], "symbols": ["Ga", "Sb", "Ga", "Sb", "Ga", "As", "Ga", "As", "Ga", "Sb", "Ga", "As", "In", "As", "Ga", "As", "Ga", "As", "Ga", "Sb", "Ga", "As", "Ga", "As", "In", "As", "In", "As", "Ga", "As", "In", "As"], "positions_A": [[0.04, -0.017, 0.948], [0.013, 1.434, 3.154], [2.185, 2.886, 3.208], [2.052, 4.285, 1.008], [0.034, -0.063, 5.275], [0.015, 1.423, 7.219], [2.107, 2.789, 7.177], [2.198, 4.279, 5.222], [0.047, 5.914, 0.932], [0.076, 7.395, 3.057], [2.151, 8.966, 3.141], [2.127, 10.321, 1.011], [0.015, 5.737, 5.269], [0.102, 7.401, 7.303], [2.103, 8.875, 7.247], [2.096, 10.33, 5.224], [4.135, 0.054, 1.014], [4.15, 1.414, 3.13], [6.139, 2.894, 3.202], [6.287, 4.347, 1.006], [4.131, 0.022, 5.209], [4.146, 1.412, 7.246], [6.211, 2.798, 7.182], [6.105, 4.32, 5.222], [4.132, 6.054, 1.039], [4.063, 7.418, 3.265], [6.153, 8.982, 3.131], [6.214, 10.49, 1.001], [4.114, 5.849, 5.221], [4.068, 7.41, 7.134], [6.234, 8.868, 7.253], [6.227, 10.493, 5.231]]}}, "second_layer": {"material": "Zn0.5Mg0.5Se", "cell": "one special quasirandom structure of 32 atoms", "unstrained_a_by_Vegards_law_A": 5.791, "mean_strain_in_plane_percent": 1.62, "strain_along_growth_axis_percent": -1.31, "mean_tensile_stress_in_plane_GPa": 1.6, "mean_bond_lengths_A": {"Mg–Se": 2.573, "Zn–Se": 2.477}, "band_gap_eV": {"HSE06": 2.773, "HSE06 with spin–orbit coupling": 2.693}, "HSE06_valleys_above_conduction_edge_eV": {"Γ": [0.0], "X": [1.15, 1.15, 1.13], "Δ": [1.32, 1.32, 1.29], "L": [1.3, 1.3, 1.47, 1.47]}, "splitting_of_top_two_valence_bands_from_its_parents_under_this_strain_eV": 0.125, "small_cells_own_highest_level_above_the_valence_edge_eV": -0.001, "structure_before_relaxing": {"cell_A": [[8.323, 0.0, 0.0], [0.0, 11.77, 0.0], [0.0, 0.0, 8.111]], "symbols": ["Zn", "Se", "Zn", "Se", "Mg", "Se", "Zn", "Se", "Zn", "Se", "Zn", "Se", "Zn", "Se", "Mg", "Se", "Mg", "Se", "Zn", "Se", "Mg", "Se", "Mg", "Se", "Zn", "Se", "Mg", "Se", "Mg", "Se", "Mg", "Se"], "positions_A": [[0.0, 0.0, 1.014], [0.0, 1.471, 3.042], [2.081, 2.942, 3.042], [2.081, 4.414, 1.014], [0.0, 0.0, 5.069], [0.0, 1.471, 7.097], [2.081, 2.942, 7.097], [2.081, 4.414, 5.069], [0.0, 5.885, 1.014], [0.0, 7.356, 3.042], [2.081, 8.828, 3.042], [2.081, 10.299, 1.014], [0.0, 5.885, 5.069], [0.0, 7.356, 7.097], [2.081, 8.828, 7.097], [2.081, 10.299, 5.069], [4.161, 0.0, 1.014], [4.161, 1.471, 3.042], [6.242, 2.942, 3.042], [6.242, 4.414, 1.014], [4.161, 0.0, 5.069], [4.161, 1.471, 7.097], [6.242, 2.942, 7.097], [6.242, 4.414, 5.069], [4.161, 5.885, 1.014], [4.161, 7.356, 3.042], [6.242, 8.828, 3.042], [6.242, 10.299, 1.014], [4.161, 5.885, 5.069], [4.161, 7.356, 7.097], [6.242, 8.828, 7.097], [6.242, 10.299, 5.069]]}, "structure_after_relaxing": {"cell_A": [[8.323, 0.0, 0.0], [0.0, 11.77, 0.0], [0.0, 0.0, 8.082]], "symbols": ["Zn", "Se", "Zn", "Se", "Mg", "Se", "Zn", "Se", "Zn", "Se", "Zn", "Se", "Zn", "Se", "Mg", "Se", "Mg", "Se", "Zn", "Se", "Mg", "Se", "Mg", "Se", "Zn", "Se", "Mg", "Se", "Mg", "Se", "Mg", "Se"], "positions_A": [[0.032, 0.039, 1.026], [0.0, 1.567, 2.964], [2.055, 2.971, 3.007], [2.078, 4.426, 1.009], [0.016, 0.017, 5.022], [0.064, 1.494, 7.125], [2.051, 2.965, 7.09], [2.013, 4.357, 5.05], [0.025, 5.834, 1.036], [0.064, 7.295, 3.034], [2.049, 8.786, 3.017], [2.019, 10.318, 1.075], [0.029, 5.827, 5.033], [0.004, 7.222, 7.075], [2.065, 8.763, 7.102], [2.078, 10.244, 5.001], [4.152, 0.032, 1.037], [4.165, 1.642, 3.031], [6.269, 2.984, 3.007], [6.24, 4.502, 1.071], [4.14, 0.024, 5.024], [4.086, 1.562, 7.071], [6.252, 2.951, 7.102], [6.322, 4.421, 4.999], [4.134, 5.84, 1.032], [4.083, 7.362, 2.972], [6.251, 8.777, 3.003], [6.316, 10.388, 1.008], [4.152, 5.809, 5.021], [4.165, 7.283, 7.123], [6.264, 8.768, 7.098], [6.237, 10.309, 5.052]]}}, "superlattice_before_relaxing": {"cell_A": [[8.323, 0.0, 0.0], [0.0, 11.77, 0.0], [0.0, 0.0, 32.775]], "symbols": ["Ga", "Sb", "Ga", "Sb", "Ga", "As", "Ga", "As", "Ga", "Sb", "Ga", "As", "In", "As", "Ga", "As", "Ga", "As", "Ga", "Sb", "Ga", "As", "Ga", "As", "In", "As", "In", "As", "Ga", "As", "In", "As", "Ga", "Sb", "Ga", "Sb", "Ga", "As", "Ga", "As", "Ga", "Sb", "Ga", "As", "In", "As", "Ga", "As", "Ga", "As", "Ga", "Sb", "Ga", "As", "Ga", "As", "In", "As", "In", "As", "Ga", "As", "In", "As", "Zn", "Se", "Zn", "Se", "Mg", "Se", "Zn", "Se", "Zn", "Se", "Zn", "Se", "Zn", "Se", "Mg", "Se", "Mg", "Se", "Zn", "Se", "Mg", "Se", "Mg", "Se", "Zn", "Se", "Mg", "Se", "Mg", "Se", "Mg", "Se", "Zn", "Se", "Zn", "Se", "Mg", "Se", "Zn", "Se", "Zn", "Se", "Zn", "Se", "Zn", "Se", "Mg", "Se", "Mg", "Se", "Zn", "Se", "Mg", "Se", "Mg", "Se", "Zn", "Se", "Mg", "Se", "Mg", "Se", "Mg", "Se"], "positions_A": [[0.04, 11.753, 0.948], [0.013, 1.434, 3.154], [2.185, 2.886, 3.208], [2.052, 4.285, 1.008], [0.034, 11.707, 5.275], [0.015, 1.423, 7.219], [2.107, 2.789, 7.177], [2.198, 4.279, 5.222], [0.047, 5.914, 0.932], [0.076, 7.395, 3.057], [2.151, 8.966, 3.141], [2.127, 10.321, 1.011], [0.015, 5.737, 5.269], [0.102, 7.401, 7.303], [2.103, 8.875, 7.247], [2.096, 10.33, 5.224], [4.135, 0.054, 1.014], [4.15, 1.414, 3.13], [6.139, 2.894, 3.202], [6.287, 4.347, 1.006], [4.131, 0.022, 5.209], [4.146, 1.412, 7.246], [6.211, 2.798, 7.182], [6.105, 4.32, 5.222], [4.132, 6.054, 1.039], [4.063, 7.418, 3.265], [6.153, 8.982, 3.131], [6.214, 10.49, 1.001], [4.114, 5.849, 5.221], [4.068, 7.41, 7.134], [6.234, 8.868, 7.253], [6.227, 10.493, 5.231], [0.04, 11.753, 9.253], [0.013, 1.434, 11.459], [2.185, 2.886, 11.513], [2.052, 4.285, 9.313], [0.034, 11.707, 13.581], [0.015, 1.423, 15.524], [2.107, 2.789, 15.482], [2.198, 4.279, 13.527], [0.047, 5.914, 9.237], [0.076, 7.395, 11.362], [2.151, 8.966, 11.446], [2.127, 10.321, 9.316], [0.015, 5.737, 13.574], [0.102, 7.401, 15.609], [2.103, 8.875, 15.552], [2.096, 10.33, 13.529], [4.135, 0.054, 9.319], [4.15, 1.414, 11.435], [6.139, 2.894, 11.507], [6.287, 4.347, 9.311], [4.131, 0.022, 13.514], [4.146, 1.412, 15.551], [6.211, 2.798, 15.487], [6.105, 4.32, 13.528], [4.132, 6.054, 9.344], [4.063, 7.418, 11.57], [6.153, 8.982, 11.436], [6.214, 10.49, 9.306], [4.114, 5.849, 13.526], [4.068, 7.41, 15.439], [6.234, 8.868, 15.558], [6.227, 10.493, 13.536], [0.032, 0.039, 17.636], [0.0, 1.567, 19.575], [2.055, 2.971, 19.617], [2.078, 4.426, 17.619], [0.016, 0.017, 21.632], [0.064, 1.494, 23.735], [2.051, 2.965, 23.701], [2.013, 4.357, 21.66], [0.025, 5.834, 17.647], [0.064, 7.295, 19.645], [2.049, 8.786, 19.627], [2.019, 10.318, 17.685], [0.029, 5.827, 21.644], [0.004, 7.222, 23.685], [2.065, 8.763, 23.713], [2.078, 10.244, 21.612], [4.152, 0.032, 17.647], [4.165, 1.642, 19.641], [6.269, 2.984, 19.617], [6.24, 4.502, 17.681], [4.14, 0.024, 21.634], [4.086, 1.562, 23.681], [6.252, 2.951, 23.712], [6.322, 4.421, 21.609], [4.134, 5.84, 17.643], [4.083, 7.362, 19.582], [6.251, 8.777, 19.614], [6.316, 10.388, 17.619], [4.152, 5.809, 21.632], [4.165, 7.283, 23.733], [6.264, 8.768, 23.708], [6.237, 10.309, 21.662], [0.032, 0.039, 25.718], [0.0, 1.567, 27.657], [2.055, 2.971, 27.699], [2.078, 4.426, 25.702], [0.016, 0.017, 29.714], [0.064, 1.494, 31.818], [2.051, 2.965, 31.783], [2.013, 4.357, 29.742], [0.025, 5.834, 25.729], [0.064, 7.295, 27.727], [2.049, 8.786, 27.709], [2.019, 10.318, 25.768], [0.029, 5.827, 29.726], [0.004, 7.222, 31.768], [2.065, 8.763, 31.795], [2.078, 10.244, 29.694], [4.152, 0.032, 25.73], [4.165, 1.642, 27.723], [6.269, 2.984, 27.7], [6.24, 4.502, 25.764], [4.14, 0.024, 29.717], [4.086, 1.562, 31.763], [6.252, 2.951, 31.795], [6.322, 4.421, 29.691], [4.134, 5.84, 25.725], [4.083, 7.362, 27.664], [6.251, 8.777, 27.696], [6.316, 10.388, 25.701], [4.152, 5.809, 29.714], [4.165, 7.283, 31.815], [6.264, 8.768, 31.79], [6.237, 10.309, 29.744]]}, "superlattice_after_relaxing": {"cell_A": [[8.323, 0.0, 0.0], [0.0, 11.77, 0.0], [0.0, 0.0, 32.775]], "symbols": ["Ga", "Sb", "Ga", "Sb", "Ga", "As", "Ga", "As", "Ga", "Sb", "Ga", "As", "In", "As", "Ga", "As", "Ga", "As", "Ga", "Sb", "Ga", "As", "Ga", "As", "In", "As", "In", "As", "Ga", "As", "In", "As", "Ga", "Sb", "Ga", "Sb", "Ga", "As", "Ga", "As", "Ga", "Sb", "Ga", "As", "In", "As", "Ga", "As", "Ga", "As", "Ga", "Sb", "Ga", "As", "Ga", "As", "In", "As", "In", "As", "Ga", "As", "In", "As", "Zn", "Se", "Zn", "Se", "Mg", "Se", "Zn", "Se", "Zn", "Se", "Zn", "Se", "Zn", "Se", "Mg", "Se", "Mg", "Se", "Zn", "Se", "Mg", "Se", "Mg", "Se", "Zn", "Se", "Mg", "Se", "Mg", "Se", "Mg", "Se", "Zn", "Se", "Zn", "Se", "Mg", "Se", "Zn", "Se", "Zn", "Se", "Zn", "Se", "Zn", "Se", "Mg", "Se", "Mg", "Se", "Zn", "Se", "Mg", "Se", "Mg", "Se", "Zn", "Se", "Mg", "Se", "Mg", "Se", "Mg", "Se"], "positions_A": [[0.027, 11.726, 1.142], [0.003, 1.562, 3.223], [2.192, 3.001, 3.233], [2.058, 4.337, 0.99], [0.03, 11.817, 5.337], [0.01, 1.532, 7.282], [2.103, 2.897, 7.232], [2.196, 4.379, 5.265], [0.015, 5.899, 1.025], [0.085, 7.512, 3.058], [2.151, 9.09, 3.251], [2.132, 10.386, 1.144], [0.015, 5.844, 5.274], [0.102, 7.488, 7.335], [2.097, 8.969, 7.322], [2.091, 10.437, 5.322], [4.148, 0.063, 1.187], [4.161, 1.523, 3.211], [6.132, 3.026, 3.292], [6.263, 4.379, 1.062], [4.136, 0.118, 5.277], [4.146, 1.522, 7.3], [6.21, 2.908, 7.261], [6.104, 4.432, 5.31], [4.142, 6.086, 1.189], [4.06, 7.541, 3.343], [6.156, 9.098, 3.147], [6.209, 10.495, 0.943], [4.112, 5.95, 5.287], [4.063, 7.504, 7.205], [6.235, 8.956, 7.302], [6.231, 10.582, 5.274], [0.035, 11.85, 9.303], [0.009, 1.496, 11.527], [2.177, 2.958, 11.583], [2.05, 4.378, 9.386], [0.033, 11.818, 13.69], [0.01, 1.581, 15.606], [2.114, 2.92, 15.518], [2.193, 4.401, 13.566], [0.047, 6.014, 9.28], [0.076, 7.516, 11.396], [2.15, 9.087, 11.499], [2.123, 10.426, 9.372], [0.009, 5.845, 13.593], [0.089, 7.378, 15.705], [2.083, 8.792, 15.49], [2.104, 10.416, 13.603], [4.133, 0.149, 9.355], [4.148, 1.494, 11.47], [6.141, 2.968, 11.573], [6.29, 4.444, 9.393], [4.126, 0.16, 13.574], [4.148, 1.545, 15.589], [6.201, 2.922, 15.488], [6.102, 4.444, 13.553], [4.132, 6.151, 9.418], [4.065, 7.544, 11.625], [6.158, 9.112, 11.512], [6.211, 10.585, 9.356], [4.111, 5.965, 13.564], [4.056, 7.316, 15.606], [6.221, 8.798, 15.542], [6.214, 10.587, 13.655], [0.028, 0.064, 17.52], [0.007, 1.486, 19.55], [2.056, 2.885, 19.575], [2.079, 4.355, 17.583], [0.027, -0.088, 21.581], [0.067, 1.392, 23.68], [2.057, 2.859, 23.645], [2.021, 4.271, 21.618], [0.037, 5.827, 17.573], [0.069, 7.193, 19.644], [2.055, 8.675, 19.529], [2.004, 10.224, 17.57], [0.029, 5.725, 21.62], [0.003, 7.139, 23.648], [2.063, 8.677, 23.628], [2.092, 10.152, 21.515], [4.136, -0.044, 17.62], [4.165, 1.564, 19.609], [6.274, 2.907, 19.507], [6.245, 4.408, 17.53], [4.143, -0.057, 21.596], [4.101, 1.467, 23.648], [6.268, 2.864, 23.623], [6.309, 4.338, 21.517], [4.127, 5.811, 17.511], [4.105, 7.27, 19.521], [6.274, 8.673, 19.615], [6.321, 10.367, 17.7], [4.143, 5.736, 21.574], [4.168, 7.21, 23.669], [6.268, 8.688, 23.662], [6.239, 10.231, 21.633], [0.028, -0.059, 25.673], [0.001, 1.489, 27.6], [2.061, 2.89, 27.628], [2.084, 4.336, 25.632], [0.032, -0.112, 29.607], [0.087, 1.282, 31.763], [2.057, 2.796, 31.707], [2.018, 4.243, 29.686], [0.027, 5.737, 25.679], [0.067, 7.184, 27.679], [2.057, 8.669, 27.628], [2.02, 10.219, 25.696], [0.032, 5.718, 29.681], [0.007, 7.227, 31.679], [2.062, 8.82, 31.804], [2.074, 10.14, 29.601], [4.141, -0.052, 25.702], [4.165, 1.545, 27.714], [6.265, 2.908, 27.625], [6.239, 4.406, 25.678], [4.132, -0.114, 29.682], [4.078, 1.352, 31.794], [6.264, 2.721, 31.645], [6.307, 4.323, 29.637], [4.136, 5.758, 25.653], [4.096, 7.254, 27.606], [6.264, 8.667, 27.619], [6.305, 10.299, 25.651], [4.135, 5.725, 29.676], [4.166, 7.39, 31.645], [6.273, 8.819, 31.738], [6.251, 10.233, 29.621]]}, "run_times": ["r²SCAN+rVV10 relaxation of a strained layer in VASP, 2 runs (32 atoms): 1,872 to 2,432 s each on 16 vCPUs (AMD EPYC, Intel Xeon).", "r²SCAN and HSE06 levels of a strained layer in VASP, 2 runs (32 atoms): 1,656 to 2,198 s each on 16 vCPUs (Intel Xeon).", "r²SCAN levels of a strained layer, without and with spin–orbit coupling, in VASP, 2 runs (32 atoms): 737 to 850 s each on 16 vCPUs (AMD EPYC, Intel Xeon).", "r²SCAN relaxation of the superlattice in VASP (128 atoms): 3,471 s on 60 vCPUs (AMD EPYC)."]}